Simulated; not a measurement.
{"formula": "CaPtZnGe2", "space_group": "I-4m2", "property": "electric field gradients and quadrupole couplings", "method": {"name": "r²SCAN", "program": "dft", "known_error": "These runs use's own PAW data, which differ from the ground state's."}, "notes": ["The gradients are for atoms at rest. Vzz is the tensor's principal value of largest size. A coupling is the size of eQVzz/h, for the isotope's tabulated quadrupole moment Q (Stone, IAEA, INDC(NDS)-0833, 2021).", "Spin–orbit coupling is left out, which can move the gradients at and beside Pt. In our tests it moved some heavy elements' by next to nothing, and Bi's in Bi₂Se₃ by over half.", "We haven't compared a gradient at Pt with measurement, so the known error doesn't cover it."], "caution": "Some of these results are doubtful; see the notes after them.", "values": {"sites": {"Ca": {"Vzz_1e21_V_per_m2": -0.11, "asymmetry": 0.0, "isotope": "43Ca", "quadrupole_coupling_size_MHz": 0.107, "highest_NQR_line_MHz": 0.023}, "Pt": {"Vzz_1e21_V_per_m2": -2.89, "asymmetry": 0.0, "Vzz_axis": "along c"}, "Zn": {"Vzz_1e21_V_per_m2": -0.82, "asymmetry": 0.0, "isotope": "67Zn", "quadrupole_coupling_size_MHz": 2.43, "highest_NQR_line_MHz": 0.73}, "Ge": {"Vzz_1e21_V_per_m2": 3.73, "asymmetry": 0.24, "isotope": "73Ge", "quadrupole_coupling_size_MHz": 17.7, "highest_NQR_line_MHz": 2.93}}}, "structure": {"cell": {"a": 4.182, "c": 10.618}, "sites": [["Ca", "2a", 0, 0, 0], ["Pt", "2c", 0, 0.5, 0.25], ["Zn", "2d", 0, 0.5, 0.75], ["Ge", "4e", 0, 0, 0.3835]], "relaxed_in": "r²SCAN", "starting_structure": "a calculated one from the Alexandria database"}, "ground_state": {"method": "r²SCAN", "program": "dft", "energy_above_hull_meV_per_atom": 39, "magnetic_order": "none"}, "notes_on_the_results": {"notes": ["By Löwdin's projections in the DFT code, Pt's d orbitals hold 9.11 electrons, and dxy + dx²−y² − (dxz + dyz)/2 − dz² is +0.09, with z along the axis of Vzz. These counts move charge from anions to cations, so they compare only between sites with like neighbours, and to about 0.03 electron. A positive imbalance makes Vzz more positive, but uneven p orbitals, which aren't counted, often outweigh it.", "The gradient at Pt is what is left of large parts that cancel.", "At Ca, Zn and Ge, a coarser mesh of k-points may change the gradient by up to a quarter, or by 0.04 × 10²¹ V/m² where it is small."]}, "run_times": {"this_property": ["r²SCAN single point with electric field gradients (5 atoms, 4,608 k-points): 4.6 min on 4 vCPUs (Intel Xeon).", "r²SCAN single point with electric field gradients on a coarser k-mesh as a check (5 atoms, 1,944 k-points): 26 s on 4 vCPUs (Intel Xeon).", "r²SCAN single point (5 atoms, 972 k-points): 26 s on 4 vCPUs (Intel Xeon).", "Together these used 22 vCPU-minutes."]}}